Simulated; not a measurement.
{"step": "SiH(CH3)3* → SiH(CH3)2* + CH3*", "covered_by": "F*, 12 in the cell, or 11.8 a nm²", "face": "Ru(0001)", "about": "Part of a network of reactions for the thermal atomic layer deposition of Ru on itself. The slab was cut from the crystal at rev-vdW-DF2's lattice (a = 2.711, c = 4.276 Å), and is 6.4 Å thick, with its lowest 50% of atoms held. In rev-vdW-DF2's tests of this slab with Cl, CO and an adatom, a finer k-mesh than the energies' moved an energy of adsorption by up to 0.01 eV (0.5%), a wider cell (where the site was the same) by 0.01 eV (0.6%), and more held layers by 0.07 eV (3.3%), where the percentages are of those energies' mean size.", "method": "Plane-wave PAW DFT in our DFT code. rev-vdW-DF2 made the structures and vibrations, from starts that learned potentials proposed, and r²SCAN+rVV10, optB88-vdW and RPBE are single points on those structures. optB88-vdW is close kin to rev-vdW-DF2, so their agreement shows little. RPBE has no dispersion, so it binds large fragments too weakly, to the slab and to each other. A star marks what is adsorbed. Energies are electronic, with no zero-point energy unless they say so. PET-MAD ran with D3 dispersion. The slab is Ru64, with its lowest 32 atoms held, in a cell of 1.02 nm² by 25 Å, with a dipole correction. Its k-mesh is 2×2 shifted for structures and 3×3 shifted for energies, which are extrapolated from a Gaussian smearing of 0.2 eV. Each energy had a search for lower electronic states. rev-vdW-DF2's also tested for a magnet, and the other methods have spin only where it found one. In a bond or a structure the slab's atoms are marked (s) and the layer's (l), and z is from the slab's highest atom under the layer alone. Atoms count as bonded within 1.22 times the sum of their covalent radii plus 0.1 Å, and hollows of different stacking aren't told apart. Wavenumbers are with the slab held still, so by the reduced mass the stretch of a bond to one of its atoms is too low, by up to about half where that atom is much the lighter. The layer is held still too, so the stretch of a heavy atom's bond to one of its light atoms can be several times too low. The layer's copies are spectators, and whatever the equation names is added to them. Every structure has that same count, which stay whole on the slab but are arranged anew, and its energy is taken against the layer alone, as its own search arranged it, which needn't be the lowest way. What is added can squeeze the spectators into the rest of a small cell, which can cost more than on a wide face at this coverage. Only a metal atom that is added, bare or in a complex, may bond to spectators, and not if one of its ligands is their like. Any other bond to one counts as another species, and so as another step. Whether such a layer would form, or last at a process's temperature, isn't tested here. Each reactant and product is at its lowest found, in a cell of its own with the whole layer. But SiH(CH3)3* was sought by landing the free molecule, so a lower form may lie behind a barrier. A path may pass through such a form, and the values still count from the given one.", "the_layer_alone_in_rev-vdW-DF2": {"copies_by_their_bonds": {"F to 3 Ru": 8, "F to 1 Ru": 4}}, "search": "The learned potential PET-MAD began 36 scans and 80 guesses with the bonds half made, tried tops in 64 further arrangements of the spectators, and refined the lowest. DFT tried 1 of its lowest paths, and a lower one may exist. Moves between sites, of the spectators too, are taken to be faster than the step.", "known_errors": ["Against 15 barriers of small molecules on Ru, Rh, Ir and NiAl, derived from measurements (three are those of functionals that match molecular beams, one of them RPBE), the mean absolute error was 0.41 eV (46% of the mean size) in rev-vdW-DF2, 0.50 (55%) in r²SCAN+rVV10, 0.35 (39%) in optB88-vdW and 0.16 (18%) in RPBE. On average rev-vdW-DF2 put the 7 from the gas 0.56 eV (77%) too low, the 5 splittings on the surface 0.29 eV (31%) too low and the 3 recombinations 0.28 eV (22%) too high. In rev-vdW-DF2, 29 differences between them of over 0.2 eV (0.87 on average) were 58% off, and 86% had the right sign. So rev-vdW-DF2 missed our pass mark (0.2 eV and 25%, with differences under 50% off and 85% right in sign). RPBE met it. Trends between faces are barely tested. No measured case had a halogen, a precursor or a large ligand, or was on Mo or a silicide.", "That check is of clean faces. Among spectators only two values were checked, water's binding among O on Ru and CO's barrier to burning among O on Rh (with 0.44 of a layer, against the measured 0.5), and the mean absolute error was 0.18 eV (20% of the mean size) in rev-vdW-DF2, 0.33 (37%) in r²SCAN+rVV10, 0.18 (21%) in optB88-vdW and 0.27 (30%) in RPBE. These are too few for a pass.", "A lower arrangement may exist. A fragment that is no step's reactant has seldom had such a start.", "Of 161 random states and tops on covered faces, a search twice as long from another seed found one lower by over 0.1 eV for 29 (18%), by 1.12 eV at most, and only a higher one for 25. It found one for 1 of the 2 that had none.", "In 14 random cases with no spin in the narrower cells, VASP's r²SCAN+rVV10 gave the saddles' heights over their two ends within 0.008 eV of this program's on average (1.0% of their mean size), and 0.04 eV at worst."], "outcome": "On the lowest proposed path DFT couldn't converge this step's saddle, so the barrier is only an estimate, which may be too high or too low. The top is no stationary point: DFT relaxed it with its reacting coordinates held where PET-MAD's path was highest, and with springs on any other bond within the adsorbate that was about to part. ", "top_above_the_free_molecule_eV": {"clean": {"r²SCAN+rVV10": -0.03, "optB88-vdW": 0.51, "RPBE": 1.89}}, "in_rev-vdW-DF2": {"apart": {"SiH(CH3)3*": "H to 1 Ru", "CH3*": "C to 2 Ru"}, "at_the_top": {"bonds_to_the_slab_Å": {"C1–Ru(s)": [2.17, 2.39], "H3–Ru(s)": [2.01], "Si5–Ru(s)": [2.56, 2.65], "H6–Ru(s)": [1.7]}, "own_bonds_Å": {"Si5–H6": 1.66, "Si5–C7": 1.87, "Si5–C11": 1.87}, "bader_charge_e": 0.57, "bader_charges_e": {"C1": -0.32, "Si5": 2.13, "C7": -0.72, "C11": -0.72}, "work_function_eV": {"the_layer_alone": 7.5, "with_it": 6.2}, "wavenumbers_cm-1": "95 109 120 172 182 195 241 246 259 331 343 399 420 553 657 665 710 724 771 772 787 862 1232 1248 1250 1304 1308 1371 1381 1386 1396 1409 1622 2564 2936 2944 2964 3003 3012 3075 3114 3120", "to_the_nearest_spectators_Å": ["H14–F(l) 2.07", "H4–F(l) 2.07", "H2–F(l) 2.10"], "structure_Å": "C1 0.00 0.00 2.03; H2 -0.37 0.78 2.71; H3 -0.98 -0.57 1.88; H4 0.71 -0.69 2.49; Si5 2.46 1.39 2.37; H6 3.81 1.88 1.54; C7 3.10 0.12 3.58; H8 2.28 -0.23 4.22; H9 3.79 0.71 4.21; H10 3.63 -0.74 3.17; C11 2.06 2.84 3.48; H12 2.96 2.98 4.10; H13 1.23 2.54 4.14; H14 1.81 3.80 3.01; Ru(s) -0.67 -0.93 -0.07; Ru(s) 0.71 1.21 0.38; Ru(s) 3.34 1.41 -0.03; F(l) 1.91 5.28 1.57; F(l) 2.35 -1.70 1.76; F(l) -2.14 1.54 1.85"}}, "notes": ["In RPBE the reactant lies above the free molecule at this structure, so barriers and rates from that state mean little there."], "run_times": ["a search for a fragment's layers with the learned potential PET-MAD (88 atoms): 1,569 s on 16 vCPUs (AMD EPYC).", "anneals by molecular dynamics, and relaxations with a learned potential, and not DFT (76 atoms): 120 s on one shared H100.", "relaxations with a learned potential, and not DFT (76 atoms): 2 s on one shared H100.", "rev-vdW-DF2 relaxation of a slab in our DFT code, 5 runs (76 atoms): 44 to 393 s each on 16 vCPUs (AMD EPYC, Intel Xeon).", "rev-vdW-DF2 single point on a slab in our DFT code, with a search for lower electronic states, 4 runs (76 to 90 atoms): 115 to 527 s each on 16 vCPUs (AMD EPYC, Intel Xeon).", "a search for a fragment's poses with the learned potential PET-MAD (78 atoms): 871 s on 16 vCPUs (Intel Xeon).", "a search for a step's saddles with the learned potential PET-MAD, 2 runs (78 to 90 atoms): 1,568 to 4,806 s each on 16 vCPUs (Intel Xeon).", "a search for a fragment's poses among spectators with the learned potential PET-MAD (90 atoms): 373 s on 16 vCPUs (AMD EPYC).", "rev-vdW-DF2 search for a saddle and its ends in our DFT code, with the learned potential PET-MAD choosing the steps (90 atoms): 963 s on 16 vCPUs (AMD EPYC).", "r²SCAN+rVV10 single point on a slab in our DFT code, with a search for lower electronic states, 2 runs (76 to 90 atoms): 130 to 165 s each on 16 vCPUs (AMD EPYC, Intel Xeon).", "optB88-vdW single point on a slab in our DFT code, with a search for lower electronic states, 2 runs (76 to 90 atoms): 87 to 162 s each on 16 vCPUs (Intel Xeon).", "RPBE single point on a slab in our DFT code, with a search for lower electronic states, 2 runs (76 to 90 atoms): 51 to 117 s each on 16 vCPUs (AMD EPYC, Intel Xeon).", "rev-vdW-DF2 force constants of an adsorbate by finite differences in our DFT code, 3 runs (90 atoms): 600 to 1,275 s each on 16 vCPUs (AMD EPYC, Intel Xeon)."]}